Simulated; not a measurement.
{"formula": "ZrNi4Ir", "space_group": "F-43m", "property": "electric field gradients and quadrupole couplings", "method": {"name": "r²SCAN", "program": "our DFT code", "known_error": "In our tests on 74 crystals, none a known magnet or with a U, 83 quadrupole couplings lay typically 10% from the measured ones, but small ones can be far off, and in four salts with nearly degenerate d orbitals Fe's Mössbauer splittings were mostly 1.6 to 3 times too large."}, "notes": ["The gradients are for atoms at rest. Vzz is the tensor's principal value of largest size. A coupling is the size of eQVzz/h, for the isotope's tabulated quadrupole moment Q (Stone, IAEA, INDC(NDS)-0833, 2021).", "Spin–orbit coupling is left out, which can move the gradients at and beside Ir. In our tests it moved some heavy elements' by next to nothing, and Bi's in Bi₂Se₃ by over half.", "The gradient at Ni is less sure than the known error says. In our repeats of gradients over 0.3 × 10²¹ V/m² that passed our other checks, our DFT code's and VASP's sizes differed by over a quarter at 17 of 48 sites of Ni and 12 of 44 of Ir, against 4% of all others.", "The gradients are those of the magnetic state, whose order, uneven filling of the orbitals or slight distortion can give a site a gradient or an asymmetry that the structure's symmetry forbids. Where it makes a site's atoms differ, the largest is given. An NQR line leaves out the hyperfine field of that order, which would split it."], "caution": "The crystal's structure or ground state is in some doubt; see the notes after the results.", "values": {"sites": {"Zr": {"Vzz_1e21_V_per_m2": 0.0}, "Ni": {"Vzz_1e21_V_per_m2": 1.28, "asymmetry": 0.0, "Vzz_axis": "along ⟨111⟩", "isotope": "61Ni", "quadrupole_coupling_size_MHz": 5.02, "highest_NQR_line_MHz": 2.51}, "Ir": {"Vzz_1e21_V_per_m2": 0.0}}}, "structure": {"cell": {"a": 6.707}, "sites": [["Zr", "4a", 0, 0, 0], ["Ni", "16e", 0.6233, 0.6233, 0.6233], ["Ir", "4c", 0.25, 0.25, 0.25]], "relaxed_in": "r²SCAN", "starting_structure": "a calculated one, made by putting other elements into a structure from the Materials Project or the Crystallography Open Database and relaxing it with the learned potential PET-OMat"}, "ground_state": {"method": "r²SCAN", "program": "our DFT code", "energy_above_hull_meV_per_atom": 0, "magnetic_order": "ferromagnetic"}, "notes_on_the_results": {"notes": ["Among the atoms of Ni, Vzz lies along 4 different directions.", "By Löwdin's projections, Ni's d orbitals hold 8.81 electrons, and dxy + dx²−y² − (dxz + dyz)/2 − dz² is +0.09, with z along the axis of Vzz. These counts move charge from anions to cations, so they compare only between sites with like neighbours, and to about 0.03 electron. A positive imbalance makes Vzz more positive, but uneven p orbitals, which aren't counted, often outweigh it.", "The remaining notes are on the crystal's structure and ground state.", "DFT often gives a metal weak moments that the real one lacks, so this one's may not be real."]}, "run_times": {"this_property": ["Our DFT code, r²SCAN single point with electric field gradients, 2 runs (6 atoms, spin-polarised): 67 s (14×14×14 k-mesh) and 1.9 min (17×17×17 k-mesh) on 4 vCPUs (AMD EPYC).", "Our DFT code, r²SCAN single point (6 atoms, 12×12×12 k-mesh, spin-polarised): 59 s on 4 vCPUs (AMD EPYC).", "Together these used 16 vCPU-minutes."]}}